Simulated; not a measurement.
{"title": "On α-AlF₃(01-12) at its fivefold site, HI hands one I to one Al atom, and leaves with one of the surface's halogen atoms", "sort": "barrier of a ligand exchange", "process": "A model of a step in thermal atomic layer etching. Materials and reagents are varied systematically, so this pair needn't be a known or workable etch.", "equation": "F* + HI → I* + HF", "notation": "A star marks what is bound to the surface. Each gas is the one written molecule, though some would condense or form dimers, as those of Al and Ga do strongly.", "surface": "α-AlF₃(01-12) at its fivefold site. The reacting atom is one of the top Al atoms, chosen for its low coordination. It starts with 5 F as neighbours, of which no F is terminal. Only paths that hand the ligand to that atom were searched.", "series": [{"series": "On fluorides and fluorinated surfaces, HI hands one I to a metal atom, and leaves with one of the surface's halogen atoms", "what_changes": "the surface", "here": "α-AlF₃(01-12) at its fivefold site"}, {"series": "On surfaces of AlF₃, HI hands one I to a metal atom, and leaves with one of the surface's halogen atoms", "what_changes": "the face or the site", "here": "α-AlF₃(01-12) at its fivefold site"}, {"series": "On the fivefold site of the (01-12) face of a trifluoride of corner-sharing octahedra, HI hands one I to a metal atom, and leaves with one of the surface's halogen atoms", "what_changes": "the compound", "here": "AlF₃"}, {"series": "On α-AlF₃(01-12) at its fivefold site, a reagent hands one I to one Al atom, and leaves with one of the surface's halogen atoms", "what_changes": "the reagent", "here": "HI"}, {"series": "On α-AlF₃(01-12) at its fivefold site, HL hands one L to one Al atom, and leaves with one of the surface's halogen atoms", "what_changes": "the ligand L", "here": "I"}], "method": {"slab": "The slab was cut from the crystal, at r²SCAN+rVV10's lattice, as a stoichiometric and nonpolar one whose ending the learned potential PET-MAD chose. Both its sides were relaxed in r²SCAN+rVV10 before its lowest atoms were held. For this record DFT relaxed all but the 56 held atoms of the slab's 192 (Al₄₈F₁₄₄), in a periodic cell of 13.87 by 13.87 Å at 88° (1.92 nm²) that is 25 Å high.", "dft": "Plane-wave PAW DFT, with a cutoff of 570 eV (around which the plane waves fade out), the Γ point alone, Gaussian smearing of 0.02 eV and a dipole correction. Each gas is one molecule in a box, at the same cutoff. Structures were converged on r²SCAN+rVV10's own forces, to 0.03 eV/Å unless a doubt says otherwise, by our optimiser, in which a learned potential only chooses the next point. Each energy is then a single point with a search for lower electronic states, magnetic ones included. The values in HSE06-D3(BJ), rev-vdW-DF2, RPBE and ωB97M-V are such single points on r²SCAN+rVV10's structures, and not those methods' own minima or saddles. RPBE has no dispersion term, so can put a state that dispersion binds, as it does a large adsorbed molecule, far too high.", "search": "Paths were searched with the potential PET-MAD (PET-MAD-S 1.6, learned from r²SCAN without spin), with D3(BJ) added. From 16 choices of reacting atoms it relaxed 240 poses with the bonds half made, tried to climb from 18 of them to saddles, and drove the bonds from 30 other starts, and found 31 paths, repeats included. The choices were of these sorts: H goes to a terminal F that isn't bonded to that Al atom; H goes to a bridging F of the same Al atom; H goes to a bridging F that isn't bonded to that Al atom. 2 of the lowest paths were then tried in the DFT run that was kept. The record gives one that runs downhill from the gas if there is one, and otherwise the lowest, preferring those without side reactions. A lower path, or another reaction altogether, may exist. Any barrier between the gas and the path's start wasn't searched for in DFT. Where a path's products lie above its saddle, it was ranked mostly by their energy in the potential. The potential also searched for deeper bound states, from about 30 starts in which the ligand had already passed.", "zero_point_terms": "They are harmonic, from the vibrations of 10 atoms at and around the reacting bonds, with all the others held.", "warnings": "The optimiser's points go through the program's interface for dynamics, which can warn of a trajectory's energy whenever the search jumps to an unrelated structure. A real change of electronic state at a given structure shows against its single point, and is then listed as a doubt."}, "known_errors": ["This sort missed our check against the temperatures at which chlorosilanes begin to exchange Cl for F on fluoride powders, which tests only an order. Over 14 cases, the path's highest point over the free reagent in r²SCAN+rVV10 put 16 of 22 like pairs (73%) in the measured order, where the mark was 75% and chance gives 50%. No other reagent or sort of surface was tested. Si(CH₃)₄, which doesn't react, lay above SiCl₄ on 5 of the 5 fluorides that have both values, where the mark was 5 of 6. No single step's measured barrier was found.", "A search with twice the effort and another seed led DFT to a highest saddle or a product over 0.1 eV lower in 8 of 28 repeated cases (by up to 1.19 eV), and to another sort of outcome in 3. On bare oxides alone, it found a lower one in 4 of 7. A finer k-mesh changed 14 cases' energies by 0.003 eV on average (0.4% of their mean size), and by at most 0.01.", "Molecules and crystals passed our check of the changes between like cases, against measured or tabulated enthalpies, which include the vibrations that these energies lack. r²SCAN+rVV10's mean errors, with their shares of the enthalpies' mean size, were 0.17 eV (5%) for 19 sublimations of halides, 0.10 eV (9%) for 13 gaseous dimers and adducts, 0.31 eV (33%) for 9 gas reactions that each exchange two to four F for Cl (half of it from InF₃ alone) and 0.33 eV (35%) for 4 reactions that form gaseous acetylacetonates. In the first two groups its values mostly lie above the enthalpies. On r²SCAN+rVV10's structures the four shares were 4, 8, 50 and 52% in HSE06-D3(BJ); 11, 10, 39 and 46% in rev-vdW-DF2; 43, 42, 41 and 53% in RPBE; 4, 5, 35 and 24% in ωB97M-V.", "Energies are electronic ones, extrapolated to no smearing, with no zero-point, thermal or entropy terms and no spin–orbit coupling. They hold for this slab and coverage, and the slab's size wasn't varied for this case."], "doubts": ["Some of these results are doubtful; see the notes after them."], "reacting_bonds": {"site_and_mechanism": "H goes to a terminal F that isn't bonded to that Al atom", "bonds_to_form": ["I194–Al16", "H193–F178"], "bonds_to_break": ["H193–I194"]}, "outcome": "No saddle was found. The atoms were dragged into the product's bonding, and fell out of it when they were let go. So as far as it was followed, this path needs only the rise to the products apart. The rest of the way to the gas wasn't calculated. Off this path, a larger rise is the leaving molecule's desorption (with any later settling of the surface), after the exchange, from the most strongly bound state that a separate search found.", "values": [{"quantity": "rise with no saddle", "definition": "The energy of the products apart less that of the path's start. r²SCAN+rVV10 found no saddle on the way. The other methods didn't test for one.", "eV": {"HSE06-D3(BJ)": 1.18, "rev-vdW-DF2": 1.24, "RPBE": 0.89, "ωB97M-V": 1.29}, "zero_point_term_to_add_eV": {"r²SCAN+rVV10": 0.0}}, {"quantity": "adsorption energy", "definition": "The energy of the path's start less that of the reactants apart. It's negative where the gas binds, before it reacts. Only places near the reacting sites were searched.", "eV": {"r²SCAN+rVV10": -0.84, "HSE06-D3(BJ)": -0.82, "rev-vdW-DF2": -0.7, "RPBE": -0.12, "ωB97M-V": -0.8}, "agreement": "The slab's 4 methods with dispersion agree on the sign, and span 0.14 eV, or 17% of r²SCAN+rVV10's value. RPBE, without dispersion, has the same sign as r²SCAN+rVV10.", "zero_point_term_to_add_eV": {"r²SCAN+rVV10": 0.05}}, {"quantity": "reaction energy", "definition": "The energy of the products apart less that of the reactants apart. It's negative where the step releases energy. The surface after was relaxed from this path's end, and may not be in its lowest form.", "eV": {"r²SCAN+rVV10": 0.54, "HSE06-D3(BJ)": 0.36, "rev-vdW-DF2": 0.54, "RPBE": 0.76, "ωB97M-V": 0.49}, "agreement": "The slab's 4 methods with dispersion agree on the sign, and span 0.18 eV, or 33% of r²SCAN+rVV10's value. RPBE, without dispersion, has the same sign as r²SCAN+rVV10.", "zero_point_term_to_add_eV": {"r²SCAN+rVV10": 0.05}}, {"quantity": "energy of the deepest bound state that a separate search found", "definition": "From the reactants apart. The potential proposed it, and DFT relaxed it. The way into it wasn't calculated. In it the exchange is done, and the molecule that is to leave is still adsorbed. It has the bonds Al18–I194 2.56, Al47–F178 1.84 and F178–H193 1.05 Å.", "eV": {"r²SCAN+rVV10": -1.16, "HSE06-D3(BJ)": -1.14, "rev-vdW-DF2": -0.93, "RPBE": -0.28, "ωB97M-V": -1.07}, "agreement": "The slab's 4 methods with dispersion agree on the sign, and span 0.23 eV, or 20% of r²SCAN+rVV10's value. RPBE, without dispersion, has the same sign as r²SCAN+rVV10."}, {"quantity": "rise from that state", "definition": "The energy of the leaving gas and the surface after the step, less that state's. It is the leaving molecule's desorption (with any later settling of the surface), after the exchange, from the most strongly bound state that a separate search found. It matters only if the molecule reaches that state. The other values count from the path's own states.", "eV": {"r²SCAN+rVV10": 1.7, "HSE06-D3(BJ)": 1.5, "rev-vdW-DF2": 1.47, "RPBE": 1.05, "ωB97M-V": 1.55}, "agreement": "The slab's 4 methods with dispersion span 0.23 eV, or 14% of r²SCAN+rVV10's value."}], "notes": ["The first search's path had its top at +0.32 eV from the reactants apart in r²SCAN+rVV10, and a saddle at which none of the step's bonds was clearly changing. So the search was repeated from another seed. This record gives the second path. The first's reaction energy is +0.54 eV."], "states": {"about": "All of these are r²SCAN+rVV10's, unless a key names another method. An atom's number is its place in the cell, and a bonded neighbour is any atom within about 1.3 times the sum of the covalent radii, which at a saddle can be a mere contact. Energies count from the surface before the step, with any arriving gas far away. Stiff vibrations are the harmonic ones above 1300 cm⁻¹, of the atoms around the reacting bonds alone. A slab's gap and edges are those of the whole thin slab at its k-points, surface states and underside included, so they aren't the material's own. Where a molecule has no bound empty level, its LUMO is a state of its box. The dipole is the whole cell's, and is positive where its positive end is on top.", "in_order": [{"state": "the surface before the step", "is": "a minimum", "bonded_neighbours_Å": {"Al16": "F102 1.73, F103 1.75, F101 1.76, F100 1.76, F104 1.76", "F178": "Al18 1.66"}, "bader_charges_e": {"Al16": 2.66, "F178": -0.87}, "gap_eV": {"r²SCAN+rVV10": 6.76, "HSE06-D3(BJ)": 8.19}, "band_edges_from_the_vacuum_eV": {"r²SCAN+rVV10": {"highest_filled": -10.18, "lowest_empty": -3.42}, "HSE06-D3(BJ)": {"highest_filled": -11.36, "lowest_empty": -3.17}}, "dipole_e_Å": 0.0}, {"state": "the arriving gas", "is": "a molecule of HI", "lengths_Å": {"H193–I194": 1.61}, "stiff_vibrations_per_cm": [2320], "bonded_neighbours_Å": {"H193": "I194 1.61", "I194": "H193 1.61"}, "bader_charges_e": {"H193": -0.06, "I194": 0.06}, "homo_lumo_gap_eV": {"r²SCAN+rVV10": 5.61, "HSE06-D3(BJ)": 6.19}}, {"state": "the path's start", "is": "a minimum", "energy_eV": -0.84, "lengths_Å": {"I194–Al16": 2.88, "H193–F178": 2.66, "H193–I194": 1.62}, "stiff_vibrations_per_cm": [2272], "bonded_neighbours_Å": {"Al16": "F103 1.77, F101 1.77, F100 1.78, F104 1.79, F102 1.79, I194 2.88", "F178": "Al18 1.67", "H193": "I194 1.62", "I194": "H193 1.62, Al16 2.88"}, "bader_charges_e": {"Al16": 2.63, "F178": -0.88, "H193": -0.02, "I194": 0.12, "sum over the atoms from the gas": 0.1}, "gap_eV": {"r²SCAN+rVV10": 5.13, "HSE06-D3(BJ)": 5.89}, "dipole_e_Å": 0.5}, {"state": "the path's end", "is": "no minimum, but the point to which the atoms were dragged", "energy_eV": -0.62, "lengths_Å": {"I194–Al16": 2.66, "H193–F178": 1.03, "H193–I194": 2.18}}, {"state": "the surface after the step", "is": "a minimum", "lengths_Å": {"I194–Al16": 3.03}, "bonded_neighbours_Å": {"Al16": "F103 1.76, F100 1.77, F101 1.79, F102 1.80, F104 1.82, I194 3.03", "I194": "Al18 2.67, Al16 3.03"}, "bader_charges_e": {"Al16": 2.63, "I194": -0.69}, "gap_eV": {"r²SCAN+rVV10": 4.56, "HSE06-D3(BJ)": 5.28}, "band_edges_from_the_vacuum_eV": {"r²SCAN+rVV10": {"highest_filled": -7.78, "lowest_empty": -3.22}, "HSE06-D3(BJ)": {"highest_filled": -8.25, "lowest_empty": -2.98}}, "dipole_e_Å": 0.24, "other_bonds_since_the_reactants": "Al18–I194 formed"}, {"state": "the leaving gas", "is": "a molecule of HF", "lengths_Å": {"H193–F178": 0.92}, "stiff_vibrations_per_cm": [4093], "bonded_neighbours_Å": {"F178": "H193 0.92", "H193": "F178 0.92"}, "bader_charges_e": {"F178": -0.72, "H193": 0.72}, "homo_lumo_gap_eV": {"r²SCAN+rVV10": 9.74, "HSE06-D3(BJ)": 10.74}}]}, "structures": {"about": "Positions in Å of the reacting groups and the atoms that hold them, with the vacuum along +z. The minima and saddles are r²SCAN+rVV10's. The slab is periodic in its plane, so two bonded atoms may be printed a cell apart.", "the path's start": "Al16 10.97 3.85 14.68; Al18 10.81 0.39 14.89; F100 12.71 4.12 14.38; F101 10.75 5.57 15.03; F102 10.57 4.13 12.95; F103 9.27 3.52 15.06; F104 11.22 2.10 14.40; F178 10.45 0.75 16.48; H193 10.08 3.03 17.79; I194 11.57 3.60 17.48", "the surface after the step": "Al16 10.95 3.77 14.64; Al18 10.89 0.44 14.82; F100 12.69 4.01 14.47; F101 10.82 5.48 15.14; F102 10.59 4.20 12.93; F103 9.23 3.53 14.96; F104 11.19 2.06 14.05; I194 10.98 1.92 17.04", "the deeper bound state": "Al16 10.92 3.88 14.54; Al18 10.82 0.40 14.88; Al47 14.31 0.36 14.68; F100 12.66 4.09 14.44; F101 10.80 5.54 15.14; F102 10.52 4.22 12.88; F103 9.28 3.58 15.08; F104 11.18 2.14 14.35; F178 14.61 -0.21 16.41; H193 14.35 -1.22 16.55; I194 10.46 1.07 17.32"}, "notes_on_the_results": {"doubts": ["Another proposed path, which might be lower, came to nothing in DFT. It reacted in another way first.", "The path was followed only to where the leaving halogen is still bonded to the surface, so a saddle may follow, and the rise may be larger.", "With 1 I, that I has taken the place of a neighbouring Al's terminal F, and only leans over to the reacting Al. "]}, "run_times": ["search for a molecule's low forms with the learned potential OrbMol-v2, 2 runs (2 atoms): 9 to 16 s each on 8 vCPUs (AMD EPYC).", "search for the step's paths with the learned potential PET-MAD and D3(BJ), 2 runs (194 atoms): 3,457 to 4,302 s each on 16 vCPUs (AMD EPYC).", "r²SCAN+rVV10 relaxation, with the learned potential PET-MAD choosing the steps, 16 runs (192 to 194 atoms): 77 to 557 s each on 16 vCPUs (AMD EPYC, Intel Xeon).", "r²SCAN+rVV10 single point, with a search for lower electronic states, 24 runs (192 to 194 atoms): 69 to 348 s each on 16 vCPUs (AMD EPYC, AMD EPYC 9755, Intel Xeon, Intel Xeon 6975P-C).", "r²SCAN+rVV10 relaxation of a molecule in the DFT code, with the learned potential PET-MAD choosing the steps, 4 runs (2 atoms): 15 to 27 s each on 8 vCPUs (AMD EPYC, Intel Xeon).", "r²SCAN+rVV10 single point of a molecule in the DFT code, with a search for lower electronic states, 6 runs (2 atoms): 14 to 56 s each on 8 vCPUs (AMD EPYC, Intel Xeon).", "r²SCAN+rVV10 search for saddles and their ends in the DFT code, with the learned potential PET-MAD choosing the steps, 2 runs (194 atoms): 5,333 to 9,635 s each on 16 vCPUs (AMD EPYC, Intel Xeon).", "rev-vdW-DF2 single point of a molecule in the DFT code, with a search for lower electronic states, 4 runs (2 atoms): 14 to 21 s each on 8 vCPUs (AMD EPYC).", "RPBE single point of a molecule in the DFT code, with a search for lower electronic states, 4 runs (2 atoms): 8 to 11 s each on 8 vCPUs (AMD EPYC).", "HSE06-D3(BJ) single point of a molecule in the DFT code, with a search for lower electronic states, 4 runs (2 atoms): 13 to 23 s each on 8 vCPUs (AMD EPYC, Intel Xeon).", "ωB97M-V single point of a molecule in the DFT code, with a search for lower electronic states, 4 runs (2 atoms): 36 to 90 s each on 8 vCPUs (AMD EPYC).", "rev-vdW-DF2 single point, with a search for lower electronic states, 4 runs (192 to 194 atoms): 53 to 168 s each on 16 vCPUs (AMD EPYC, Intel Xeon).", "RPBE single point, with a search for lower electronic states, 4 runs (192 to 194 atoms): 38 to 93 s each on 16 vCPUs (AMD EPYC, Intel Xeon).", "HSE06-D3(BJ) single point, with a search for lower electronic states, 2 runs (192 atoms): 15 to 16 s each on one H200.", "ωB97M-V single point, with a search for lower electronic states, 2 runs (192 atoms): 34 to 45 s each on one H200.", "rev-vdW-DF2 single points on 6 structures in the DFT code, with a search for lower electronic states (194 atoms): 409 s on 16 vCPUs (AMD EPYC).", "RPBE single points on 6 structures in the DFT code, with a search for lower electronic states (194 atoms): 845 s on 16 vCPUs (Intel Xeon).", "HSE06-D3(BJ) single points on 6 structures in the DFT code, with a search for lower electronic states (194 atoms): 118 s on one H100.", "ωB97M-V single points on 6 structures in the DFT code, with a search for lower electronic states (194 atoms): 254 s on one H100.", "r²SCAN+rVV10 force constants by finite differences in the DFT code, 9 runs (192 to 194 atoms): 490 to 1,895 s each on 16 vCPUs (AMD EPYC, Intel Xeon, Intel Xeon 6975P-C).", "r²SCAN+rVV10 force constants by finite differences in the DFT code, 2 runs (2 atoms): 35 to 41 s each on 8 vCPUs (AMD EPYC).", "rev-vdW-DF2 single points on 2 structures in the DFT code, with a search for lower electronic states (194 atoms): 118 s on 16 vCPUs (AMD EPYC).", "RPBE single points on 2 structures in the DFT code, with a search for lower electronic states (194 atoms): 251 s on 16 vCPUs (Intel Xeon).", "HSE06-D3(BJ) single points on 2 structures in the DFT code, with a search for lower electronic states (194 atoms): 48 s on one H100.", "ωB97M-V single points on 2 structures in the DFT code, with a search for lower electronic states (194 atoms): 85 s on one H100.", "search for bound states with the learned potential PET-MAD and D3(BJ) (194 atoms): 699 s on 16 vCPUs (AMD EPYC).", "HSE06-D3(BJ) single point, with a search for lower electronic states (194 atoms): 21 s on one H100.", "ωB97M-V single point, with a search for lower electronic states (194 atoms): 46 s on one H100.", "search for low forms with the learned potential PET-MAD and D3(BJ) (192 atoms): 4,311 s on 16 vCPUs (AMD EPYC).", "HSE06-D3(BJ) single point, with a search for lower electronic states (192 atoms): 1,712 s on 16 vCPUs (Intel Xeon).", "ωB97M-V single point, with a search for lower electronic states (192 atoms): 3,311 s on 16 vCPUs (Intel Xeon).", "r²SCAN+rVV10 relaxation of a molecule in the DFT code, with the learned potential OrbMol-v2 choosing the steps, 2 runs (2 atoms): 12 s each on 16 vCPUs (AMD EPYC)."]}